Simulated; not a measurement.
{"formula": "ZnGaVO4", "space_group": "C2/m", "property": "electric field gradients and quadrupole couplings", "method": {"name": "r²SCAN+U (U = 1 eV on V)", "program": "dft", "known_error": "In our tests on 74 crystals, none a known magnet or with a U, 83 quadrupole couplings lay typically 10% from the measured ones, but small ones can be far off, and in four salts with nearly degenerate d orbitals Fe's Mössbauer splittings were mostly 1.6 to 3 times too large."}, "notes": ["The gradients are for atoms at rest. Vzz is the tensor's principal value of largest size. A coupling is the size of eQVzz/h, for the isotope's tabulated quadrupole moment Q (Stone, IAEA, INDC(NDS)-0833, 2021). A site's number counts its element's sites in the structure's order.", "The gradients are those of the magnetic state, whose order, uneven filling of the orbitals or slight distortion can give a site a gradient or an asymmetry that the structure's symmetry forbids. Where it makes a site's atoms differ, the largest is given. An NQR line leaves out the hyperfine field of that order, which would split it.", "The remaining notes are on the crystal's structure and ground state.", "In our tests on oxides, the gap in r²SCAN with a U missed measured ones by 0.5 eV on average, and was about as often too wide as too narrow.", "r²SCAN+U can choose the wrong magnetic order, or give one to a crystal that really has none.", "With a U, an order of the d orbitals can distort a crystal far more than it really does."], "caution": "The crystal's structure or ground state is in some doubt; see the notes after the results.", "structure": {"cell": {"a": 10.323, "b": 5.893, "c": 5.875, "beta": 124.44}, "sites": [["Zn", "4i", 0.3759, 0, 0.6259], ["Ga", "2a", 0, 0, 0], ["Ga", "2c", 0, 0, 0.5], ["V", "4e", 0.25, 0.25, 0], ["O", "4i", 0.2347, 0, 0.7538], ["O", "4i", 0.2376, 0, 0.2171], ["O", "8j", 0.0087, 0.2259, 0.7594]], "relaxed_in": "r²SCAN+U (U = 1 eV on V)", "starting_structure": "a calculated one from the Alexandria database"}, "values": {"sites": {"Zn": {"Vzz_1e21_V_per_m2": 1.27, "asymmetry": 0.48, "isotope": "67Zn", "quadrupole_coupling_size_MHz": 3.76, "highest_NQR_line_MHz": 1.08}, "Ga1": {"Vzz_1e21_V_per_m2": 3.11, "asymmetry": 0.65, "Vzz_axis": "towards a neighbouring O", "isotope": "69Ga", "quadrupole_coupling_size_MHz": 12.9, "highest_NQR_line_MHz": 6.87}, "Ga2": {"Vzz_1e21_V_per_m2": -1.85, "asymmetry": 0.5, "Vzz_axis": "at 44° to its shortest bond (to O)", "isotope": "69Ga", "quadrupole_coupling_size_MHz": 7.66, "highest_NQR_line_MHz": 3.99}, "V": {"Vzz_1e21_V_per_m2": -8.41, "asymmetry": 0.37, "isotope": "51V", "quadrupole_coupling_size_MHz": 10.6, "highest_NQR_line_MHz": 2.23}, "O1": {"Vzz_1e21_V_per_m2": 2.68, "asymmetry": 0.33, "isotope": "17O", "quadrupole_coupling_size_MHz": 1.66, "highest_NQR_line_MHz": 0.487}, "O2": {"Vzz_1e21_V_per_m2": -1.85, "asymmetry": 0.65, "isotope": "17O", "quadrupole_coupling_size_MHz": 1.14, "highest_NQR_line_MHz": 0.321}, "O3": {"Vzz_1e21_V_per_m2": -2.55, "asymmetry": 0.79, "isotope": "17O", "quadrupole_coupling_size_MHz": 1.58, "highest_NQR_line_MHz": 0.431}}}, "ground_state": {"method": "r²SCAN+U", "program": "dft", "energy_above_hull_meV_per_atom": 16, "magnetic_order": "antiferromagnetic"}, "notes_on_the_results": {"notes": ["By Löwdin's projections, Ga1's p orbital along the axis of Vzz holds 0.45 electrons, and the two across it 0.45 each on average; Ga2's p orbital along the axis of Vzz holds 0.44 electrons, and the two across it 0.45 each on average. These counts move charge from anions to cations, so they compare only between sites with like neighbours, and to about 0.03 electron. In our tests an imbalance of under 0.2 electron followed the gradient poorly.", "The remaining notes are on the crystal's structure and ground state.", "The crystal's structure is within 0.1 Å of space group Imma.", "The crystal's relaxation began in space group Imma with 14 atoms in the primitive cell, and didn't keep that symmetry.", "The electrons with a U may settle in several states, and this is the lowest that a search found in this cell."]}, "run_times": {"this_property": ["r²SCAN+U single point with electric field gradients (28 atoms, 140 k-points, spin-polarised): 64 s on 16 vCPUs (AMD EPYC).", "r²SCAN+U single point (28 atoms, 140 k-points, spin-polarised): 87 s on 16 vCPUs (AMD EPYC).", "Together these used 40 vCPU-minutes."]}}